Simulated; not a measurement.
{"formula": "BaIn2Se4", "space_group": "Fddd", "property": "point defect", "of": {"defect": "K on Ba's site", "site": ["Ba", "8b", 0.125, 0.125, 0.625]}, "method": {"name": "r²SCAN+rVV10 supercell at one k-point, searched from several starting structures in PBEsol, corrected for its size, and set against HSE06's band edges", "program": "VASP 6.6.1, with our DFT code for the band edges and the permittivity, and pydefect 0.10.1 for the correction", "known_error": "Twenty-four acceptors' levels were 0.26 eV from measured ones on average, and mostly too deep, and localised holes were up to 0.8 eV too deep; formation energies were 0.5 eV off for Schottky and Frenkel pairs, nearly all in halides, and a like calculation of neutral oxygen vacancies was 0.8 eV off."}, "notes": ["The remaining notes are on the crystal's structure and ground state.", "The gap in r²SCAN+rVV10 is typically 20 to 30% too narrow, by our tests."], "caution": "Some of these results are doubtful; see the notes after them.", "values": {"host_band_gap_eV": 2.67, "stable_charges": [0, -1], "further_charges_may_be_stable": true, "transition_levels": [{"charges": "0/-1", "above_valence_band_eV": 0.42, "below_conduction_band_eV": 2.25, "kind": "hole localised at the defect"}], "formation_energy_with_fermi_level_at_valence_band_top_eV": {"0": 0.95, "-1": 1.37}, "formation_energy_with_fermi_level_in_mid_gap_eV": 0.04, "growth_for_these_energies": {"favours_the_defect": "most", "chemical_potentials_from_elements_at_0_K_eV": {"K": -2.73, "Ba": -5.34}, "in_equilibrium_with": ["elemental Se", "solid KInSe₂ (structure by analogy)", "solid KIn₅Se₈ (structure by analogy)"]}, "unpaired_electrons": {"0": 1, "-1": 0}, "capture_of_a_carrier": {"charge_before": 0, "captures": "electron", "zero_phonon_line_eV": 2.25, "relaxation_energy_eV": 0.51, "mean_phonon_energy_meV": 15, "huang_rhys_factor": 35.0, "classical_barrier_to_nonradiative_capture_eV": 1.48, "emission_peak_if_radiative_eV": 1.74, "emission_width_at_300_K_eV": 0.39}}, "structure": {"origin_choice": 2, "cell": {"a": 13.639, "b": 22.529, "c": 22.768}, "sites": [["Ba", "8a", 0.125, 0.125, 0.125], ["Ba", "8b", 0.125, 0.125, 0.625], ["Ba", "16g", 0.125, 0.125, 0.3726], ["In", "32h", 0.0868, 0.3043, 0.2498], ["In", "32h", 0.1245, 0.2613, 0.7507], ["Se", "32h", 0.001, 0.25, 0.3372], ["Se", "32h", 0.0014, 0.2504, 0.6633], ["Se", "32h", 0.0043, 0.0927, 0.2488], ["Se", "32h", 0.0166, 0.0853, 0.7512]], "relaxed_in": "r²SCAN+rVV10", "starting_structure": "a calculated one from the Materials Project"}, "ground_state": {"method": "r²SCAN+rVV10", "program": "our DFT code", "energy_above_hull_meV_per_atom": 0, "magnetic_order": "none"}, "notes_on_the_results": {"notes": ["Charges from +1 to −1 were calculated, in a supercell of 56 atoms whose images lie 13.2 Å apart. There, at one mean-value k-point, away from Γ, VASP relaxed ten defect structures with PBEsol, and then, with r²SCAN+rVV10, the best at each charge that the defect held. A relaxation stops, often at its first step in the second functional, once it is predicted to gain under 4 meV more in the first or 8 meV in the second, and that gain is counted. One that runs out of steps may have up to 50 meV left. The size correction (after Kumagai and Oba) uses a static permittivity of 8.0 to 10.6 by axis. Of three sites it is on the one that is lowest at a charge of −1, by 0.01 and 0.04 eV in PBEsol. Its other charges were started only there, and on another site its levels may differ.", "Aligned by the mean electrostatic potential, HSE06's valence-band top lies 0.27 eV below r²SCAN+rVV10's, and its conduction-band bottom 0.19 eV above r²SCAN+rVV10's, whose gap is 2.21 eV with the supercell's settings. Unless it is said below, a deep level stays put while those edges move, so its depth changes by that edge's shift.", "At the level (0/−1) the hole is localised on a single Se (one with 1 Ba, 2 In and 1 K neighbours). Its energy is taken from the orbital that it empties, in the distorted cell with that orbital filled, since r²SCAN would spread it out, and moves with the valence-band top from r²SCAN to HSE06. It isn't known whether the defect can turn positive, since no starting structure put a second hole into the first one's distortion.", "At a charge of −1, it has 8 Se at 3.36 to 3.45 Å, where Ba had 8 Se at 3.35 to 3.40 Å. At a charge of 0 the defect has the localised hole. 57% of its orbital is on one Se, with 13% on another Se nearby. The first Se's 2 bonds to In, of 2.60 Å, lengthen by 0.07 Å, its bond to Ba, of 3.38 Å, lengthens by 0.02 Å, and its bond to K, of 3.44 Å, lengthens by 0.39 Å. The Se moves 0.37 Å relative to those neighbours.", "At a charge of 0 the defect can capture an electron from the conduction-band bottom, which frees 2.25 eV. The atoms then move, by 6.6 amu^½ Å in mass-weighted distance, and give 0.51 eV to phonons, so the emission peaks at 1.74 eV. Of that relaxation, 0.10 eV is the correction for the cell's size, mostly for the ions' polarisation beyond it. The motion and its forces are only those within the cell. By the forces that set off that motion, the phonons' mean energy is 15 meV, and so the Huang–Rhys factor is 35. That makes the band 0.20 eV wide at half its height in the cold, and 0.39 eV at 300 K. The two states' parabolas cross 1.5 eV up, which is the classical barrier to capture without light. Any error in HSE06's gap passes into these energies. Stiff modes rule the phonons' mean energy, so the Huang–Rhys factor is a lower bound. In our tests in GaN, this method's emission peaks were 0.15 to 0.9 eV too low.", "With the Fermi level less than 1.30 eV below the conduction-band bottom its energy is below zero, so it would form until it had pushed the Fermi level back.", "Only the nearest neighbours are listed, so longer bonds may be left out. HSE06 often makes so wide a gap too narrow, by a few tenths of an eV or, in the widest, by over 2 eV, so levels may lie further from one edge or both than is given, and one just inside the true gap may be missed. The edges' error also passes into the formation energies of charged states, and of those with a shallow or localised carrier."]}, "run_times": {"this_property": ["Our DFT code, r²SCAN single point, 2 runs (56 atoms): 13 s (9 k-points) and 30 s (3×3×3 k-mesh) on 16 vCPUs (AMD EPYC).", "Our DFT code, r²SCAN single point with band energies, 3 runs (56 atoms): from 22 s (9 k-points, bands at 4 k-points) to 35 s (3×3×3 k-mesh, bands at 4 k-points) on 16 vCPUs (AMD EPYC), summing to 90 s.", "Our DFT code, HSE06 single point (56 atoms, 3 k-points): 6.6 min on 32 vCPUs (AMD EPYC).", "Our DFT code, r²SCAN DFPT Γ-point phonons, permittivity and Born charges with their ground state (56 atoms, 2×2×2 k-mesh, further k-points of its own for the field's response): 9.4 min on 16 vCPUs (AMD EPYC).", "pydefect, finite-size charge corrections, 15 runs: 1 to 2 s each on 4 vCPUs (AMD EPYC), summing to 28 s.", "Its runs, timed or not, include those on the perfect crystal, and any on an element, but not those behind its hull of competing phases."]}}